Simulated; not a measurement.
{"formula": "LaY5Rh6", "space_group": "Immm", "property": "plasma frequency and Fermi velocity", "method": {"name": "r²SCAN", "program": "The DFT code and BoltzTraP2 26.3.1", "known_error": "In our tests on 28 metals, its plasma frequencies missed the measured ones by 13% in the median and were mostly too high, most of all in the magnets Fe and FeSn, at 1.7 and 2.6 times the measured."}, "notes": ["BoltzTraP2 interpolated the bands from 7201 irreducible k-points. The sums over the Fermi surface are at 300 K, without spin–orbit coupling. The plasma frequency is Drude's, unscreened. All electrons are taken to have one mean free path λ, which isn't calculated. Correlations that make electrons heavier are left out."], "values": {"plasma_frequency_eV": 3.89, "rms_fermi_velocity_1e5_m_per_s": 4.78, "resistivity_times_mean_free_path_1e-16_ohm_m2": 17.1, "lowest_plasma_frequency_eV": 3.54, "highest_plasma_frequency_eV": 4.12, "resistivity_times_mean_free_path_along_best_axis_1e-16_ohm_m2": 15.3, "resistivity_times_mean_free_path_along_worst_axis_1e-16_ohm_m2": 20.7}, "structure": {"cell": {"a": 4.86, "b": 6.918, "c": 14.592}, "sites": [["La", "2a", 0, 0, 0], ["Y", "2d", 0.5, 0, 0.5], ["Y", "4i", 0, 0, 0.3338], ["Y", "4j", 0.5, 0, 0.17], ["Rh", "4h", 0, 0.2436, 0.5], ["Rh", "8l", 0, 0.2529, 0.1686]], "relaxed_in": "r²SCAN", "starting_structure": "a calculated one from the Alexandria database"}, "ground_state": {"method": "r²SCAN", "program": "dft", "energy_above_hull_meV_per_atom": 41, "magnetic_order": "none"}, "notes_on_the_results": {"notes": ["The plasma frequency is 4.12 eV along a, 3.98 along c and 3.54 along b, with a root mean square of 3.89. On their own k-mesh, these sums have 0.52 states per eV and atom at the Fermi level.", "The resistivity times λ is 15.3 × 10⁻¹⁶ Ω m² along a, 16.1 along c and 20.7 along b, with a harmonic mean of 17.1."]}, "run_times": {"this_property": ["r²SCAN single point with band energies, 21 runs (12 atoms, 192 k-points): from 11 s (bands at 65 k-points) to 49 s (bands at 900 k-points) on 16 vCPUs (AMD EPYC), summing to 12 min.", "BoltzTraP2, band interpolation and Boltzmann transport, 5 runs (12 atoms): from 6 s (7 bands, 65 irreducible k-points) to 32 s (10 bands, 2,428 irreducible k-points) on 4 vCPUs (Intel Xeon), summing to 63 s.", "BoltzTraP2, band interpolation and Boltzmann transport (12 atoms, 10 bands, 7,201 irreducible k-points): 3.0 min on 32 vCPUs (AMD EPYC).", "Together these used 4.8 vCPU-hours."]}}